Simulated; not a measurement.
{"molecule": "NbCl5(NH3)", "what": "The cross section and rate for the ionisation of amminepentachloroniobium by electrons, with its polarisability, in the gas", "formula": "H3Cl5NNb", "ligands": {"NH3": "ammine"}, "about": "Each species is calculated as one molecule in vacuum, in its lowest form found. Molecules are chosen to fill series, and some have never been made.", "series": ["The ions of NbCl5L (L neutral), in the gas"], "method": {"structure": "The lowest form found of the neutral, a singlet, from starts that the learned potential OrbMol-v2 proposed. It was relaxed in ωB97X-D3(BJ), in PySCF.", "cross_section": "The binary-encounter-Bethe (BEB) model of Kim and Rudd (Phys. Rev. A 50, 3954), a formula with no fitted constant, on the binding and kinetic energies of Hartree–Fock orbitals from PySCF 2.15.1. Those are in def2-TZVP. The level with the largest share (81%) of the orbital that ωB97X-D3(BJ)'s ion lacks is moved to ωB97M-V's vertical ionisation energy, as is any that lies above that, and the others keep Hartree–Fock's energies, which are often too deep. The rates depend strongly on those levels, so they're rougher than the peak. It's the total over all the ions that a collision gives, but leaves out excitation followed by autoionisation. Orbitals of like energies are listed together. Atoms beyond Ne have that basis uncontracted, and SBKJC core potentials, after Huo and Kim (Chem. Phys. Lett. 319, 576). Ionisation from those cores is left out.", "on_G₀W₀'s_levels": "The same sum, on ωB97X-D3(BJ)'s orbitals in that basis, with their binding energies from PySCF's G₀W₀ (density-fitted, by analytic continuation), and with no level moved. Each estimates a band of the photoelectron spectrum, without spin–orbit coupling, though beyond about 20 eV a real band often breaks up into satellites. Levels that DFT puts deeper than 40 eV only keep DFT's energies, and are marked so. A level's make-up is Löwdin's, in the free atoms' orbitals.", "dipole_and_polarisability": "ωB97M-V without its VV10 term, in PySCF, with all electrons in x2c-TZVPPall and diffuse functions. The polarisability is the electronic part alone, from the dipole in small static fields."}, "checks_against_measurements": ["On 1 measured peak cross section of a transition metal's compound, BEB on Hartree–Fock's levels is off by 0.30 Å² (2.0%), but that is too few to judge. BEB on G₀W₀'s levels is off by 9.7%.", "The rates, and the cross sections away from the peak, aren't checked.", "On 23 measured first photoelectron bands of transition metals' compounds (mostly closed shells), G₀W₀ is off by a mean of 0.25 eV (2.6%) and at most 0.7 eV, which passes the limit of 5% that was set beforehand. Their deeper levels aren't checked.", "On 16 measured polarisabilities (of hydrides, halides, three metallocenes and OsO4), ωB97M-V is off by a mean of 0.31 Å³ (3.6%), which passes the limit of 6% that was set beforehand, as do its trends. It had no case like this one, so this counts as unchecked."], "vertical_ionisation_energy_eV": {"ωB97M-V": 10.69, "PBE0-D3(BJ)": 10.19, "r²SCAN-D4": 9.9, "B2GP-PLYP-D3(BJ)": 10.52, "CCSD(T)": 10.54}, "Hartree–Fock_orbitals_[binding_eV,kinetic_eV,electrons]": [[11.6, 26.1, 2, "moved to the ionisation energy"], [12.4, 24.8, 10], [12.7, 28.1, 2], [13.9, 24.8, 4], [14.5, 22.8, 4], [14.7, 27.9, 2], [14.9, 20.9, 2], [15.6, 25.3, 2], [15.7, 28.4, 2], [16.8, 35.0, 2], [20.1, 36.0, 4], [29.3, 16.1, 6], [30.0, 15.5, 4], [34.0, 49.3, 2], [51.0, 45.9, 6], [80.7, 31.4, 2], [425.8, 601.8, 2]], "BEB_cross_section_Å²": {"12 eV": 0.167, "15 eV": 2.14, "20 eV": 7.33, "30 eV": 14.4, "50 eV": 20.2, "70 eV": 21.4, "100 eV": 20.8, "200 eV": 16.4, "500 eV": 9.52, "1000 eV": 5.75}, "its_peak": {"eV": 74, "Å²": 21.4}, "BEB_rate_coefficient_for_Maxwellian_electrons_m³_per_s": {"kT = 2 eV": {"value": 3e-16, "with_the_methods'_highest_and_lowest_ionisation_energies": [3e-16, 3.5e-16]}, "kT = 3 eV": {"value": 3.2e-15, "with_the_methods'_highest_and_lowest_ionisation_energies": [3.2e-15, 3.5e-15]}, "kT = 5 eV": {"value": 2.5e-14, "with_the_methods'_highest_and_lowest_ionisation_energies": [2.5e-14, 2.6e-14]}, "kT = 10 eV": {"value": 1.4e-13, "with_the_methods'_highest_and_lowest_ionisation_energies": [1.4e-13, 1.4e-13]}}, "on_G₀W₀'s_levels": {"G₀W₀_levels_[binding_eV,kinetic_eV,electrons,make-up]": [[10.7, 26.4, 2, "100% Cl 3p"], [11.4, 25.1, 10, "99% Cl 3p"], [11.6, 29.9, 2, "80% Cl 3p"], [12.6, 24.9, 4, "96% Cl 3p"], [13.2, 24.2, 4, "73% Cl 3p, 24% Nb 4d"], [13.3, 28.1, 2, "78% Cl 3p"], [13.5, 21.8, 2, "73% Cl 3p, 27% Nb 4d"], [14.0, 25.4, 2, "79% Cl 3p"], [14.0, 29.3, 2, "64% Cl 3p, 29% Nb 4d"], [14.9, 34.8, 2, "48% N 2p, 26% Cl 3p"], [18.7, 36.4, 4, "65% N 2p, 29% H 1s"], [24.5, 16.2, 6, "93% Cl 3s"], [25.1, 15.7, 4, "84% Cl 3s"], [29.7, 50.0, 2, "60% N 2s, 34% H 1s"], [45.2, 45.6, 6, "98% Nb 4p", "DFT's"], [70.6, 31.4, 2, "97% Nb 4s", "DFT's"], [394.2, 601.4, 2, "100% N 1s", "DFT's"]], "BEB_cross_section_Å²": {"12 eV": 0.552, "15 eV": 3.96, "20 eV": 10.2, "30 eV": 18.2, "50 eV": 24.3, "70 eV": 25.3, "100 eV": 24.2, "200 eV": 18.8, "500 eV": 10.8, "1000 eV": 6.47}, "its_peak": {"eV": 69, "Å²": 25.3}, "BEB_rate_coefficient_for_Maxwellian_electrons_m³_per_s": {"kT = 2 eV": 5.3e-16, "kT = 3 eV": 5e-15, "kT = 5 eV": 3.5e-14, "kT = 10 eV": 1.8e-13}, "agreement": "Its first level, at 10.65 eV, is within 1% of ωB97M-V's vertical ionisation energy. Its peak is 18% above that on Hartree–Fock's levels, and its rate at kT = 3 eV is 57% above theirs."}, "in_ωB97M-V": {"dipole_moment_D": 3.89, "mean_polarisability_Å³": 20.0}, "atoms_in_ωB97X-D3(BJ)_Å": "Nb 0.000 0.000 0.000; Cl 1.157 -1.522 -1.314; Cl -1.564 -1.655 0.446; Cl 1.234 -0.180 1.872; Cl 1.183 1.716 -1.018; Cl -1.540 1.568 0.745; N -1.230 0.204 -1.972; H -0.604 0.179 -2.770; H -1.736 1.084 -1.981; H -1.896 -0.557 -2.057", "run_times": ["ωB97X-D3(BJ) relaxations of a neutral species, with its vibrations, and its single points in four functionals and with spin–orbit coupling, and its ions at that structure, its Hartree–Fock orbitals and its dipole in small fields, in PySCF (10 atoms): 1,629 s on 8 vCPUs (AMD EPYC).", "ωB97X-D3(BJ) single points of a neutral and its cation, with the neutral's Hartree–Fock orbitals and G0W0 levels, in PySCF (10 atoms): 218 s on 8 vCPUs (AMD EPYC)."]}